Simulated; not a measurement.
{"formula": "Si5O(PO4)6", "space_group": "R-3", "property": "point defect", "of": {"defect": "interstitial Si"}, "method": {"name": "r²SCAN supercell at one k-point, searched from several starting structures in PBEsol, relaxed in VASP, given its energies by single points in our DFT code, corrected for its size, and set against HSE06's band edges", "program": "VASP 6.6.1 for the supercells' structures, with our DFT code for their energies, our DFT code for the band edges and the permittivity, and pydefect 0.10.1 for the correction", "known_error": "This sort of defect wasn't checked systematically, but donors' levels deeper than 0.1 eV were 0.4 eV from measured ones on average, and anion vacancies' 0.6 eV; formation energies were 0.5 eV off for Schottky and Frenkel pairs, nearly all in halides, and a like calculation of neutral oxygen vacancies was 0.8 eV off. All those tests but the oxygen vacancies' had VASP's energies for the supercells, and not our DFT code's. The cells weren't relaxed again in our DFT code, which would usually change the energies only slightly. A capture's relaxation and emission peak are more sensitive to that."}, "notes": ["Charges from +4 to −4 were calculated, in a supercell of 108 atoms whose images lie 9.3 Å apart. There, at one mean-value k-point, away from Γ, VASP relaxed 30 defect structures with PBEsol, and then, with r²SCAN, the best at each charge that the defect held. A relaxation stops, often at its first step in the second functional, once it is predicted to gain under 4 meV more in the first or 8 meV in the second, and that gain is counted. One that runs out of steps may have up to 50 meV left. The size correction (after Kumagai and Oba) uses a static permittivity of 5.0 to 5.4 by axis.", "The remaining notes are on the crystal's structure and ground state.", "The gap in r²SCAN is typically 20 to 30% too narrow, by our tests."], "caution": "Some of these results are doubtful; see the notes after them.", "structure": {"cell": {"a": 7.868, "c": 24.196}, "sites": [["Si", "3a", 0, 0, 0], ["Si", "6c", 0, 0, 0.1799], ["Si", "6c", 0, 0, 0.4342], ["P", "18f", 0.0191, 0.2856, 0.9075], ["O", "3b", 0, 0, 0.5], ["O", "18f", 0.0206, 0.8188, 0.4101], ["O", "18f", 0.0647, 0.2092, 0.9593], ["O", "18f", 0.0804, 0.8742, 0.7783], ["O", "18f", 0.0828, 0.87, 0.1374]], "relaxed_in": "r²SCAN", "starting_structure": "a calculated one from the Materials Project"}, "values": {"host_band_gap_eV": 7.84, "stable_charges": [4, 2, 0, -1, -2], "transition_levels": [{"charges": "+4/+2", "above_valence_band_eV": 0.56, "below_conduction_band_eV": 7.28}, {"charges": "+2/0", "above_valence_band_eV": 3.98, "below_conduction_band_eV": 3.86}, {"charges": "0/-1", "above_valence_band_eV": 6.03, "below_conduction_band_eV": 1.81}, {"charges": "-1/-2", "above_valence_band_eV": 6.66, "below_conduction_band_eV": 1.19}], "formation_energy_with_fermi_level_at_valence_band_top_eV": {"+4": null, "+2": -1.53, "+1": 2.81, "0": 6.44, "-1": 12.48, "-2": 19.13, "-3": 27.18}, "formation_energy_with_fermi_level_in_mid_gap_eV": 6.32, "growth_for_these_energies": {"favours_the_defect": "most", "chemical_potentials_from_elements_at_0_K_eV": {"Si": -2.61}, "in_equilibrium_with": ["elemental P", "solid SiO₂ from the Materials Project"]}, "opposite_growth": {"chemical_potentials_from_elements_at_0_K_eV": {"Si": -7.04}, "in_equilibrium_with": ["O₂ gas at 1000 K and 1 bar", "solid SiP₂O₇ from the Materials Project"], "adds_to_formation_energy_eV": 4.43}, "unpaired_electrons": {"+4": 0, "+2": 0, "0": 0, "-1": 1, "-2": 0}, "capture_of_a_carrier": {"charge_before": 1, "captures": "electron", "zero_phonon_line_eV": 4.22, "relaxation_energy_eV": 3.29, "mean_phonon_energy_meV": null, "huang_rhys_factor": null, "classical_barrier_to_nonradiative_capture_eV": null, "emission_peak_if_radiative_eV": null, "emission_width_at_300_K_eV": null}}, "ground_state": {"method": "r²SCAN", "program": "our DFT code", "energy_above_hull_meV_per_atom": 0, "magnetic_order": "none"}, "notes_on_the_results": {"notes": ["Aligned by the mean electrostatic potential, HSE06's valence-band top lies 0.90 eV below r²SCAN's, and its conduction-band bottom 0.26 eV above r²SCAN's, whose gap is 6.69 eV with the supercell's settings. Unless it is said below, a deep level stays put while those edges move, so its depth changes by that edge's shift.", "The formation energies and levels are from single points in our DFT code with r²SCAN, at the same k-point, on the structures that VASP relaxed: the perfect cell's and the defect's at charges of +4, +3, +2, +1, 0, −1, −2, −3 and −4. The elements' energies are our DFT code's too, as the chemical potentials are. The structures, the spins, the orbitals that decide which states count and the relaxation that follows a capture are VASP's. So are r²SCAN's own gap and band edges above, and the energy by which the perfect crystal traps a carrier, which therefore compares only roughly with the energies here.", "The level (+4/+2) takes more than one electron at once (negative U), and there the charge +3 lies 2.45 eV higher. The level (+2/0) takes more than one electron at once (negative U), and there the charge +1 lies 0.36 eV higher.", "At a charge of +2, it has 3 O at 1.85 Å. At a charge of +4, it has 5 O at 1.67 to 1.90 Å, and one P atom has moved 1.0 Å off its site. At a charge of 0, it has 1 O at 1.63 Å, and one O atom has moved 1.3 Å off its site. At a charge of −1, with one unpaired electron and 59% of the atoms' spin on two Si, it has 1 O at 1.65 Å, and one O atom has moved 1.5 Å off its site. At a charge of −2, it has 1 O at 1.66 Å, and one O atom has moved 1.5 Å off its site.", "From its element at 0 K, whatever else that would form, it costs 2.61 eV less.", "At a charge of +1 the defect can capture an electron from the conduction-band bottom, which frees 4.22 eV. The atoms then move, and give 3.29 eV to phonons, so the emission peaks at 0.92 eV. Of that relaxation, 0.38 eV is the correction for the cell's size, mostly for the ions' polarisation beyond it. The motion and its forces are only those within the cell. By the forces that set off that motion, the phonons' mean energy is 33 meV, and so the Huang–Rhys factor is 99. That makes the band 0.78 eV wide at half its height in the cold, and 1.03 eV at 300 K. The two states' parabolas cross 0.06 eV up, which is the classical barrier to capture without light. Any error in HSE06's gap passes into these energies. This capture is at the level (+1/0), 3.63 eV above the valence-band top and 4.22 eV below the conduction-band bottom. That isn't among the levels above, since the state at a charge of +1 misses being stable by 0.36 eV where it comes nearest. In that state, with one unpaired electron and 81% of the atoms' spin on one Si, it has 3 O at 1.99 to 2.37 Å. The atoms' path between the two charges isn't known, so the phonons' energy, the Huang–Rhys factor and the barrier can't be trusted. By these energies so much of what the capture frees goes to phonons that it would hardly give light, so its peak and width are only for information. The electron is taken from its band's edge, though by this method it first traps itself in this crystal, by 1.28 eV, which would lower the zero-phonon line by as much. In our tests in GaN, this method's emission peaks were 0.15 to 0.9 eV too low.", "At a charge of +4 at least one starting structure didn't settle, or rearranged the whole cell, and is left out.", "With the Fermi level at the valence-band top, the formation energy is 0.36 eV at a charge of +3 and 36.18 eV at −4. By these runs those charges are never stable, and in a larger cell the defect may not keep −4.", "O₂ is taken as no richer than at 1000 K and 1 bar, and all else is at 0 K. With the Fermi level near enough to the valence-band top its energy may be below zero, and if so it would form until it had pushed the Fermi level back.", "The size correction reaches 5.0 eV, so the energy at a charge of +4, +2 and −3 is less sure. The level (+4/+2) lies inside r²SCAN's own valence band, and would leave the gap if it moved with that edge to HSE06's. By this method, the last hole at a charge of +4 is bound hardly more deeply, if at all, than one that traps itself in the perfect crystal, which gains 0.84 eV with its self-interaction avoided. So it may belong or pass to the host, and that charge may not be stable. By this method, the last electron at a charge of −2 is bound hardly more deeply, if at all, than one that traps itself in the perfect crystal, which gains 1.28 eV with its self-interaction avoided. So it may belong or pass to the host, and that charge may not be stable. Each charge's spin was chosen at a k-point that splits degenerate levels, and in PBEsol unless another came close there, so a higher one may be the true one. Only its likeliest places were calculated, so a lower one may have been missed. Only the nearest neighbours are listed, so longer bonds may be left out. HSE06 often makes so wide a gap too narrow, by a few tenths of an eV or, in the widest, by over 2 eV, so levels may lie further from one edge or both than is given, and one just inside the true gap may be missed. The edges' error also passes into the formation energies of charged states, and of those with a shallow or localised carrier.", "At one or more charges, the potentials at the distant atoms, on which the correction for the supercell's size is aligned, disagree among themselves. So that correction is unusually uncertain there, and the values that it's likeliest to spoil aren't given."]}, "run_times": {"this_property": ["Our DFT code, r²SCAN single point (36 atoms, 25 k-points): 10 s on 4 vCPUs (AMD EPYC).", "Our DFT code, HSE06 single point with band energies (36 atoms, 16 k-points, bands at 1 k-point): 66 s on 16 vCPUs (AMD EPYC).", "Our DFT code, r²SCAN single point with band energies (36 atoms, 4×4×4 k-mesh, bands at 4 k-points): 8 s on 16 vCPUs (AMD EPYC).", "Our DFT code, r²SCAN DFPT Γ-point phonons, permittivity and Born charges with their ground state (36 atoms, 25 k-points, further k-points of its own for the field's response): 82 s on 16 vCPUs (AMD EPYC).", "pydefect, finite-size charge corrections, 35 runs: 2 to 3 s each on 4 vCPUs (AMD EPYC), summing to 89 s.", "Our DFT code, r²SCAN single point, 10 runs (1 k-point): from 14 s (108 atoms) to 2.1 min (109 atoms, spin-polarised, charged cell) on 4 vCPUs (Intel Xeon), summing to 9.7 min.", "Its runs, timed or not, include those on the perfect crystal, and any on an element, but not those behind its hull of competing phases."]}}